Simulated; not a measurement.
{"property": "how strain changes a point defect's energies", "host": "bcc Ta", "formula": "Ta", "defect": "Re on a site of Ta", "symbol": "Re_Ta", "method": "Plane-wave PAW DFT, in a supercell of 128 sites with 6×6×6 k-points, Methfessel–Paxton smearing of 0.2 eV and the defect's own symmetry, at 0 K and without vibrations, dispersion or spin–orbit coupling. It started on that site and was rattled and relaxed, and no other site was searched. PBEsol relaxed the atoms to 0.005 eV/Å without strain, and to 0.01 at each strain of the series. r²SCAN and RPBE each moved the atoms again, without strain. Each method has its own lattice and elastic constants, and its cutoff's middle is 390 eV in PBEsol, 450 eV in r²SCAN and 390 eV in RPBE. Each relaxed cell was searched for lower electronic states of that symmetry. A strained one starts from the unstrained structure and magnetic order, so another form may come lower under strain. Dipoles come from the stress less the perfect supercell's, averaged over the defect's own symmetry.", "known_error": "On about 4×4×4 k-points the main method (PBEsol, or RPBE in Fe, Co and Ni) missed 63 measured volumes of solutes and vacancies in elemental metals by just over 25% of their mean size on average, with every clear sign right, which narrowly fails a mark that was set beforehand. It was worst in iron and for both vacancies that were checked, whose contractions came out about twice the measured ones. No compound was checked. The series' departures from straight lines depend on the k-mesh, and are unsure.", "definitions": "Strain and stress are positive in tension. The conventional cell's a lies along x and its b in the plane of x and y, and tensors are listed as xx, yy, zz, yz, xz and xy. The elastic dipole is minus the formation energy's slope in the strain, with the atoms' chemical potentials fixed. The relaxation volume is that energy's slope in the pressure, where 1 Å³ is 6.24 meV/GPa. It's the crystal's change of volume at a fixed number of sites. An atom's listed neighbours are only its nearest, and may leave out bonds that are over about a tenth longer. Under biaxial strain the crystal is a film on the named plane with a free face, and under uniaxial stress a bar along the named direction with free sides, both by linear elasticity.", "notes": [], "host_crystal": {"space_group": "Im-3m", "a_b_c_Å": {"PBEsol": [3.281, 3.281, 3.281], "r²SCAN": [3.304, 3.304, 3.304], "RPBE": [3.339, 3.339, 3.339]}, "volume_per_atom_Å3": {"PBEsol": 17.65, "r²SCAN": 18.04, "RPBE": 18.61}, "bulk_modulus_GPa": {"PBEsol": 206, "r²SCAN": 201, "RPBE": 186}, "elastic_constants_in_PBEsol_GPa": {"C11": 286, "C12": 166, "C44": 77}}, "structure_in_PBEsol": {"point_group_within_0.04_Å": "m-3m", "in_words": "One Re has 8 Ta at 2.78 Å, and lies on a site of Ta, which in the perfect crystal has 8 neighbours at a mean 2.84 Å.", "nearest_atoms_Å": ["Re 0.00 0.00 0.00", "Ta 1.60 1.60 -1.60", "Ta -1.60 -1.60 1.60", "Ta -1.60 -1.60 -1.60", "Ta -1.60 1.60 -1.60", "Ta 1.60 1.60 1.60", "Ta 1.60 -1.60 -1.60", "Ta 1.60 -1.60 1.60", "Ta -1.60 1.60 1.60"]}, "Bader_charges_and_volumes_in_PBEsol": "Re -1.31 e and 20.7 Å³", "elastic_dipole_eV": {"PBEsol": [-5.1, -5.1, -5.1, 0.0, 0.0, 0.0], "r²SCAN": [-5.3, -5.3, -5.3, 0.0, 0.0, 0.0], "RPBE": [-5.2, -5.2, -5.2, 0.0, 0.0, 0.0]}, "relaxation_volume_Å3": {"PBEsol": -4.0, "r²SCAN": -4.2, "RPBE": -4.5}, "slopes_of_the_formation_energy": {"meV_per_%_of_biaxial_strain": {"(1 1 0)": {"PBEsol": 49, "r²SCAN": 51, "RPBE": 52}}, "meV_per_%_of_strain_under_uniaxial_stress": {"[1 0 0]": {"PBEsol": 13, "r²SCAN": 13, "RPBE": 13}}}, "agreement_of_the_methods": "Each of the defect's volumes and slopes has 3 methods. Of the 3 that aren't close to zero, they agree on every sign, and their range is a median 6% of the largest size.", "series_in_PBEsol": {"hydrostatic_pressure": {"volume_change_%": [-1.5, 0.0, 1.5], "pressure_GPa": [3.18, 0.0, -3.0], "defect": {"change_in_formation_energy_meV": [-77, 0, 76], "mean_distance_from_Re_to_its_8_nearest_Ta_Å": [2.767, 2.778, 2.789]}}, "biaxial_strain_on_(1 1 0)": {"strain_%": [-2.0, -1.0, 0.0, 1.0, 2.0], "stress_GPa": [-6.45, -3.11, 0.0, 2.81, 5.25], "volume_change_per_unit_strain": 0.96, "defect": {"change_in_formation_energy_meV": [-96, -49, 0, 49, 96], "mean_distance_from_Re_to_its_8_nearest_Ta_Å": [2.764, 2.771, 2.778, 2.785, 2.792]}}, "uniaxial_stress_along_[1 0 0]": {"strain_%": [-1.0, 0.0, 1.0], "stress_GPa": [-1.66, 0.0, 1.61], "volume_change_per_unit_strain": 0.26, "defect": {"change_in_formation_energy_meV": [-12, 0, 15], "mean_distance_from_Re_to_its_8_nearest_Ta_Å": [2.776, 2.778, 2.78]}}}, "run_times": ["PBEsol relaxation, in the DFT code (128 atoms): 127 s on 32 vCPUs (AMD EPYC 9755).", "PBEsol relaxation and search for lower states of the perfect supercell, in the DFT code (128 atoms): 123 s on 32 vCPUs (AMD EPYC).", "PBEsol relaxation and search for lower states, in the DFT code (128 atoms): 2,239 s on 32 vCPUs (Intel Xeon).", "PBEsol relaxations and searches for lower states under strain of the perfect supercell, in the DFT code, 3 runs (128 atoms): 315 to 1,614 s each on 32 vCPUs (AMD EPYC).", "PBEsol relaxations and searches for lower states under strain, in the DFT code, 3 runs (128 atoms): 1,366 to 3,843 s each on 32 vCPUs (AMD EPYC, Intel Xeon).", "r²SCAN relaxation and search for lower states of the perfect supercell, in the DFT code (128 atoms): 304 s on 32 vCPUs (AMD EPYC).", "r²SCAN relaxation and search for lower states, in the DFT code (128 atoms): 643 s on 32 vCPUs (AMD EPYC).", "RPBE relaxation and search for lower states of the perfect supercell, in the DFT code (128 atoms): 116 s on 32 vCPUs (AMD EPYC).", "RPBE relaxation and search for lower states, in the DFT code (128 atoms): 591 s on 32 vCPUs (AMD EPYC)."]}